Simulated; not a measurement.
{"material": "ZrNiAl", "space_group": "P-62m (189)", "method": "Plane-wave PAW DFT in our DFT code, on a perfect, fully ordered crystal, which may really be disordered, or stable only at another pressure or temperature. The main method, r²SCAN, relaxed it at 0 K within its space group, and searched its primitive cell for a lower electronic or magnetic state. Its Fermi surface is in r²SCAN, PBEsol, LAK (the meta-GGA of Lebeda, Aschebrock and Kümmel), HSE06 and r²SCAN with spin–orbit coupling, all from that structure and any moments, with no further search. Spin–orbit coupling is left out unless it's named. The interpolated bands were cut into sheets at a row of energies, for a thermal mean at 295 K, and Chambers's formula was summed over the electrons' semiclassical orbits on them, without magnetic breakdown. Except in any section on phonons, the scattering isn't calculated. Every state is assumed to have either the same mean free path λ or the same relaxation time, whose size then cancels from the weak-field Hall coefficient. The Hall tensors for assumed scattering in r²SCAN, PBEsol, LAK, HSE06 and r²SCAN with spin–orbit coupling, at 295 and 0 K, and any bands' parts of them, come instead from further runs, in which our own code summed the weak-field limit of Chambers's formula over the sheets' triangles, with no orbits. Those sheets were cut at the usual accuracy.", "definitions": "The Hall tensor R is that of E = (R B) × J, and is negative for electrons. Its mean is a third of its trace. The Hall density is 1/|eR|, from that mean, and counts the carriers only for a single round pocket. ρλ is the resistivity times an equal path, and its mean is that of the mean conductivity. The Hall mobility is the size of the mean R over the mean resistivity, so in an anisotropic metal it mixes directions. It's left out where the anisotropy is extreme, or puts it above the mobility for every choice of axes. The ballistic conductance is per area of the named plane. x lies along a, y in the plane of a and b, and z at right angles to both.", "tests": "Our tests, as shares of a Hall tensor's largest component (or of 0.5e-10 m³/C, if that is more), for assumed scattering: in the main method, finer meshes and sheets moved about 4,000 metals' tensors at 0 K by a median 0.3%, about one in 100 by over 10%, and the worst by 56%. Our own sum over the triangles stands in for the orbits where the usual sheets failed, where ρλ differs over tenfold between directions, or where the tensors at 0 and 295 K lie very far apart. In PBEsol, VASP with BoltzTraP2 repeated 131 cells of up to 8 atoms within a median 2.5% for equal paths and 5% for equal times, though a tenth were over about 20% off, and the worst 73%. The finer settings moved the mean transverse magnetoresistance at 100 T nm by a median 0.3% of itself and up to 20%, where it's over 0.001%. HSE06's k-mesh is twice as coarse as the others', and neither it nor the phonons' meshes were tested.", "lab_check": "Our Hall coefficients missed their lab check, which was fixed beforehand for equal paths. In 15 nonmagnetic compounds at room temperature, two of them silicides and none an aluminide, the main method's differed from the measured ones by a median 59%, with one sign wrong, and 5 of 14 elements' signs were wrong too. For equal times the compounds' differed by 57%, with no sign wrong. With the phonons' own scattering they differed by 39%, with no sign wrong, in the 14 that gave a value. Most of the measurements are of films or were read off figures, and three doubtful ones were left out. Other studies of three of our worst misses, which we looked for only afterwards, differ from those used by up to tenfold and lie nearer to ours, so these figures may overstate our errors up to twofold.", "series": ["Crystals in P-62m with 3 Al, 1+2 Ni and 3 X in the primitive cell: Hall coefficients"], "doubts": ["Some of these results are doubtful; see the notes after them."], "with_the_phonons'_scattering": "Its phonons weren't calculated, so its stability is unchecked too.", "Hall_coefficient_at_295_K_for_assumed_scattering_1e-10_m3_C": {"r²SCAN": {"equal_mean_free_paths": {"field along a": -0.774, "field along c": 74.0, "mean": 24.1}, "equal_relaxation_times": {"field along a": -2.22, "field along c": 48.5, "mean": 14.7}}, "PBEsol": {"equal_mean_free_paths": {"field along a": -1.03, "field along c": 53.1, "mean": 17.0}, "equal_relaxation_times": {"field along a": -2.84, "field along c": 38.9, "mean": 11.1}}, "LAK": {"equal_mean_free_paths": {"field along a": 0.414, "field along c": 103.0, "mean": 34.6}, "equal_relaxation_times": {"field along a": -1.47, "field along c": 56.1, "mean": 17.7}}, "HSE06": {"equal_mean_free_paths": {"field along a": -2.48, "field along c": 68.5, "mean": 21.2}, "equal_relaxation_times": {"field along a": -2.38, "field along c": 46.9, "mean": 14.0}}, "r²SCAN with spin–orbit coupling": {"equal_mean_free_paths": {"field along a": -0.808, "field along c": 72.3, "mean": 23.5}, "equal_relaxation_times": {"field along a": -2.29, "field along c": 45.8, "mean": 13.8}}}, "its_mean_for_equal_paths": {"sign": "All 5 methods with a value have it positive, though they share that assumption.", "range_across_methods_1e-10_m3_C": 17.6, "as_percent_of_their_mean_size": 73.0}, "from_that_mean": {"r²SCAN": {"sign": "as of holes", "Hall_density_1e22_per_cm3": 0.259, "Hall_density_per_atom": 0.041}, "PBEsol": {"sign": "as of holes", "Hall_density_1e22_per_cm3": 0.367, "Hall_density_per_atom": 0.0582}, "LAK": {"sign": "as of holes", "Hall_density_1e22_per_cm3": 0.18, "Hall_density_per_atom": 0.0286}, "HSE06": {"sign": "as of holes", "Hall_density_1e22_per_cm3": 0.295, "Hall_density_per_atom": 0.0467}, "r²SCAN with spin–orbit coupling": {"sign": "as of holes", "Hall_density_1e22_per_cm3": 0.265, "Hall_density_per_atom": 0.042}}, "by_band_in_r²SCAN_for_equal_paths": {"about": "The bands near the Fermi level, upwards in energy, but for those with next to no part. Two that a screw axis sticks together on a face of the zone count as one.", "bands": [{"percent_of_the_conductivity": 0.8, "part_of_the_mean_Hall_coefficient_1e-10_m3_C": 4.63}, {"percent_of_the_conductivity": 3.4, "part_of_the_mean_Hall_coefficient_1e-10_m3_C": 7.62}, {"percent_of_the_conductivity": 30.7, "part_of_the_mean_Hall_coefficient_1e-10_m3_C": 2.27}, {"percent_of_the_conductivity": 30.2, "part_of_the_mean_Hall_coefficient_1e-10_m3_C": -0.019}, {"percent_of_the_conductivity": 35.0, "part_of_the_mean_Hall_coefficient_1e-10_m3_C": 9.64}]}, "magnetoresistance": {"about": "The rise of the resistivity in a field, in % and to no finer than 0.001, for equal paths. It depends only on the field times the path. A mean is over fields and currents along x, y and z. These values have no lab check.", "transverse_mean": {"r²SCAN": {"100 T nm": 0.84, "1000 T nm": 27.0}, "PBEsol": {"100 T nm": 0.75, "1000 T nm": 25.0}, "LAK": {"100 T nm": 1.0, "1000 T nm": 35.0}, "HSE06": {"100 T nm": 0.49, "1000 T nm": 22.0}, "r²SCAN with spin–orbit coupling": {"100 T nm": 0.93, "1000 T nm": 27.0}}, "longitudinal_mean": {"r²SCAN": {"100 T nm": 0.34, "1000 T nm": 14.0}, "PBEsol": {"100 T nm": 0.32, "1000 T nm": 13.0}, "LAK": {"100 T nm": 0.4, "1000 T nm": 14.0}, "HSE06": {"100 T nm": 0.27, "1000 T nm": 15.0}, "r²SCAN with spin–orbit coupling": {"100 T nm": 0.38, "1000 T nm": 14.0}}, "in_r²SCAN_at_100_T_nm": {"field along x": {"current along x": 0.51, "current along y": 1.5, "current along z": 0.089}, "field along y": {"current along x": 1.5, "current along y": 0.51, "current along z": 0.089}, "field along z": {"current along x": 0.9, "current along y": 0.9, "current along z": 0.005}}}, "Fermi_surface": {"r²SCAN": {"rho_lambda_1e-16_ohm_m2": {"along a": 103.0, "along c": 9.29, "mean": 23.6}, "mean_speed_1e5_m_s": 4.0, "ballistic_conductance_1e15_S_m2": {"(0001)": 0.574, "(10-10)": 0.12, "(11-20)": 0.12, "(10-11)": 0.499}}, "PBEsol": {"rho_lambda_1e-16_ohm_m2": {"along a": 92.0, "along c": 9.43, "mean": 23.5}, "mean_speed_1e5_m_s": 3.57, "ballistic_conductance_1e15_S_m2": {"(0001)": 0.569, "(10-10)": 0.129, "(11-20)": 0.13, "(10-11)": 0.495}}, "LAK": {"rho_lambda_1e-16_ohm_m2": {"along a": 125.0, "along c": 9.09, "mean": 23.8}, "mean_speed_1e5_m_s": 4.2, "ballistic_conductance_1e15_S_m2": {"(0001)": 0.58, "(10-10)": 0.108, "(11-20)": 0.108, "(10-11)": 0.503}}, "HSE06": {"rho_lambda_1e-16_ohm_m2": {"along a": 137.0, "along c": 9.35, "mean": 24.7}, "mean_speed_1e5_m_s": 5.26, "ballistic_conductance_1e15_S_m2": {"(0001)": 0.564, "(10-10)": 0.0995, "(11-20)": 0.0994, "(10-11)": 0.488}}, "r²SCAN with spin–orbit coupling": {"rho_lambda_1e-16_ohm_m2": {"along a": 99.3, "along c": 9.28, "mean": 23.5}, "mean_speed_1e5_m_s": 3.97, "ballistic_conductance_1e15_S_m2": {"(0001)": 0.574, "(10-10)": 0.122, "(11-20)": 0.122, "(10-11)": 0.5}}}, "at_0_K": {"Hall_coefficient_1e-10_m3_C": {"r²SCAN": {"equal_mean_free_paths": {"field along a": -0.951, "field along c": 96.7, "mean": 31.6}, "equal_relaxation_times": {"field along a": -2.63, "field along c": 48.2, "mean": 14.3}}}, "largest_change_of_a_component_with_finer_meshes_and_sheets_in_r²SCAN": {"equal_mean_free_paths": {"1e-10_m3_C": 0.67, "percent_of_the_largest_component": 0.7}, "equal_relaxation_times": {"1e-10_m3_C": 0.29, "percent_of_the_largest_component": 0.6}}}, "copper_calculated_likewise": {"Hall_coefficient_at_295_K_1e-10_m3_C": {"with_the_phonons'_scattering": {"r²SCAN": -0.399, "PBEsol": -0.389, "RPBE": -0.477}, "equal_mean_free_paths": {"r²SCAN": -0.357, "PBEsol": -0.358, "LAK": -0.35, "HSE06": -0.375}, "equal_relaxation_times": {"r²SCAN": -0.452, "PBEsol": -0.453, "LAK": -0.444, "HSE06": -0.472}}, "transverse_magnetoresistance_at_100_T_nm_percent": {"r²SCAN": 0.027, "PBEsol": 0.027, "LAK": 0.027, "HSE06": 0.028}}, "structure_in_r²SCAN": {"conventional_cell": {"lengths_A": [6.8651, 6.8651, 3.4938], "angles_deg": [90.0, 90.0, 120.0]}, "primitive_vectors_A": [[6.8651, 0.0, 0.0], [-3.4325, 5.9453, 0.0], [0.0, 0.0, 3.4938]], "fractional_sites": [["Zr", 0.4099, 0.0, 0.0], ["Zr", 0.0, 0.4099, 0.0], ["Zr", 0.5901, 0.5901, 0.0], ["Ni", 0.0, 0.0, 0.0], ["Ni", 0.3333, 0.6667, 0.5], ["Ni", 0.6667, 0.3333, 0.5], ["Al", 0.7527, 0.0, 0.5], ["Al", 0.0, 0.7527, 0.5], ["Al", 0.2473, 0.2473, 0.5]]}, "notes_on_the_results": {"doubts": ["In HSE06 the program warned of a possible lower state, with a gap or unpaired spins, though true metals can get that warning too. None was searched for.", "In r²SCAN its ρλ differs 11-fold between directions, so a polycrystal's Hall coefficient can lie far from this mean."]}, "run_times": ["r²SCAN relaxation of the crystal, with a search for lower electronic states, in our DFT code (9 atoms): 172 s on 32 vCPUs (Intel Xeon).", "r²SCAN Fermi sheets at 295 K, with their orbits in a magnetic field, in our DFT code (9 atoms): 135 s on 16 vCPUs (Intel Xeon).", "r²SCAN Fermi sheets at 0 K, with their orbits in a magnetic field, in our DFT code, 2 runs (9 atoms): 26 to 41 s each on 16 vCPUs (AMD EPYC, Intel Xeon).", "PBEsol Fermi sheets at 295 K, with their orbits in a magnetic field, in our DFT code (9 atoms): 91 s on 16 vCPUs (Intel Xeon).", "LAK Fermi sheets at 295 K, with their orbits in a magnetic field, in our DFT code (9 atoms): 45 s on 16 vCPUs (AMD EPYC).", "HSE06 Fermi sheets at 295 K, with their orbits in a magnetic field, in our DFT code (9 atoms): 246 s on 16 vCPUs (Intel Xeon).", "r²SCAN with spin–orbit coupling Fermi sheets at 295 K, with their orbits in a magnetic field, in our DFT code (9 atoms): 192 s on 16 vCPUs (Intel Xeon).", "r²SCAN Fermi sheets at 295 K, for the sum over their triangles, in our DFT code (9 atoms): 47 s on 16 vCPUs (AMD EPYC).", "PBEsol Fermi sheets at 295 K, for the sum over their triangles, in our DFT code (9 atoms): 221 s on 16 vCPUs (AMD EPYC).", "LAK Fermi sheets at 295 K, for the sum over their triangles, in our DFT code (9 atoms): 130 s on 16 vCPUs (Intel Xeon).", "HSE06 Fermi sheets at 295 K, for the sum over their triangles, in our DFT code (9 atoms): 144 s on 16 vCPUs (AMD EPYC).", "r²SCAN with spin–orbit coupling Fermi sheets at 295 K, for the sum over their triangles, in our DFT code (9 atoms): 330 s on 16 vCPUs (AMD EPYC).", "r²SCAN Fermi sheets at 0 K, for the sum over their triangles, in our DFT code (9 atoms): 49 s on 16 vCPUs (Intel Xeon)."]}